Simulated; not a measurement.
{"formula": "Ag2AlAsSe4", "space_group": "I-4", "property": "Raman spectrum", "method": {"name": "harmonic modes at Γ, from force constants by displacements in r²SCAN+rVV10, and Born charges and Raman tensors by perturbation theory in r²SCAN, with Placzek's formula for a powder's areas at 532 nm and 300 K, off resonance", "program": "The DFT code, with our own scripts for the modes, their symmetries and their areas", "known_error": "In our tests on 40 insulators, half of 110 measured Raman lines were met within 1.4%, and nine in ten within 7%; the line of largest area was the one that is measured strongest in 8 of 10 crystals (whose spectra we took from memory), and no efficiency was set against a measured one."}, "notes": ["Strongest means of largest area. Widths aren't calculated, and a narrow line may stand taller.", "A mode whose frequency is imaginary or zero has no Raman strength.", "Only a few kinds of bond are examined in naming a mode's motion, so it may also stretch others.", "A negative frequency is an imaginary one.", "Stability away from Γ wasn't calculated.", "The remaining notes are on the crystal's structure and ground state.", "r²SCAN+rVV10 puts Cu's and Ag's filled d levels too high, so such a compound's gap is typically 0.6 to 1.1 eV too narrow, and can close."], "caution": "Some of these results are doubtful; see the notes after them.", "structure": {"cell": {"a": 6.054, "c": 11.308}, "sites": [["Ag", "2a", 0, 0, 0], ["Ag", "2c", 0, 0.5, 0.25], ["Al", "2b", 0, 0, 0.5], ["As", "2d", 0, 0.5, 0.75], ["Se", "8g", 0.2304, 0.2342, 0.618]], "relaxed_in": "r²SCAN+rVV10", "starting_structure": "a calculated one from the Alexandria database"}, "values": {"lines_allowed_by_symmetry": 15, "strongest_line_cm-1": 161, "strongest_line_percent_of_area": 32, "strongest_line_efficiency_1e-9_per_cm_per_sr": 4900, "total_efficiency_1e-9_per_cm_per_sr": 15000, "lines": [{"frequency_cm-1": -14, "symmetry": "E", "area_percent_of_strongest": null, "kinetic_energy_and_motion": "Ag 57%, Se 39%"}, {"frequency_cm-1": 47, "symmetry": "B", "area_percent_of_strongest": null, "kinetic_energy_and_motion": "Ag 55%, Se 28%"}, {"frequency_cm-1": 51, "symmetry": "B", "area_percent_of_strongest": 9, "kinetic_energy_and_motion": "Ag 67%, Se 24%"}, {"frequency_cm-1": 67, "symmetry": "E", "area_percent_of_strongest": 9, "kinetic_energy_and_motion": "Se 48%, Ag 35%"}, {"frequency_cm-1": 128, "symmetry": "E", "area_percent_of_strongest": 34, "kinetic_energy_and_motion": "Se 50%, Ag 44%"}, {"frequency_cm-1": 141, "symmetry": "B", "area_percent_of_strongest": 53, "kinetic_energy_and_motion": "Se 70%, Ag 24%"}, {"frequency_cm-1": 147, "symmetry": "A", "area_percent_of_strongest": 26, "kinetic_energy_and_motion": "Se 100%"}, {"frequency_cm-1": 148, "symmetry": "B", "area_percent_of_strongest": 22, "kinetic_energy_and_motion": "Se 73%, Ag 18%"}, {"frequency_cm-1": 152, "symmetry": "E", "area_percent_of_strongest": 9, "kinetic_energy_and_motion": "Se 50%, Ag 24%, As 23%"}, {"frequency_cm-1": 161, "symmetry": "A", "area_percent_of_strongest": 100, "kinetic_energy_and_motion": "Se 100%"}, {"frequency_cm-1": 170, "symmetry": "E", "area_percent_of_strongest": 21, "kinetic_energy_and_motion": "As 48%, Se 46%"}, {"frequency_cm-1": 170, "symmetry": "B", "area_percent_of_strongest": 7, "kinetic_energy_and_motion": "As 60%, Se 37%"}, {"frequency_cm-1": 200, "symmetry": "A", "area_percent_of_strongest": 7, "kinetic_energy_and_motion": "Se 100%"}, {"frequency_cm-1": 328, "symmetry": "B", "area_percent_of_strongest": 5, "kinetic_energy_and_motion": "Al 81%, Se 17%; stretches Al–Se"}, {"frequency_cm-1": 338, "symmetry": "E", "area_percent_of_strongest": 8, "kinetic_energy_and_motion": "Al 83%, Se 16%; stretches Al–Se"}], "optical_modes_by_where_symmetry_allows_them": {"Raman": "3A", "Raman and infrared": "6B + 6E"}, "mean_electronic_permittivity": 8.98}, "ground_state": {"method": "r²SCAN+rVV10", "program": "dft", "energy_above_hull_meV_per_atom": 127, "magnetic_order": "none"}, "notes_on_the_results": {"notes": ["Its lines under 50 cm⁻¹ aren't counted among the strongest, in the shares or in the efficiencies. They lie close to the laser's own line, and their areas go nearly as the inverse square of an unsure frequency. As calculated, and in percent of the strongest line above 50 cm⁻¹, the area is 18 at 47 cm⁻¹.", "In the vibration at 161 cm⁻¹, with the largest move of an atom taken as 0.1 Å, the first-order changes of length include +0.02 Å for Al–Se (2.39 Å long), +0.08 Å for As–Se (2.60 Å long) and −0.06 to −0.04 Å for Ag–Se (2.63 to 2.65 Å long, and changing most at 2.63).", "For the three strongest lines above 50 cm⁻¹, the sites with at least 15% of the kinetic energy are: Se (100%) in the A line at 161 cm⁻¹; Se (70%) and Ag2 (21%) in the B line at 141 cm⁻¹; Se (50%) and Ag1 (36%) in the E line at 128 cm⁻¹. An element's sites are numbered in the structure's order.", "With a least direct gap of only 1.31 eV in r²SCAN+rVV10, the Raman strengths are rough, and in our test a gap of 1.2 eV gave ZnO the wrong strongest line. They grow fast as a gap narrows, so any error in the gap shows in them, and a laser of 2.33 eV that is near the real gap, or above it, gives other strengths, by resonance.", "The lowest frequency is too near zero to tell whether the crystal would distort, since for such a vibration a real one under 20 cm⁻¹ can't be told from an imaginary one.", "Polar modes are given at their transverse frequencies, with only the Raman area that is scattered within about 15 cm⁻¹ of those. Their longitudinal and oblique waves scatter at other frequencies, up to 352 cm⁻¹, and are left out of the lines, the total and the shares."]}, "run_times": {"this_property": ["r²SCAN+rVV10 finite-difference Γ-point phonons with their ground state, 2 runs (8 atoms): 3.5 min (5×5×5 k-mesh) and 6.6 min (432 k-points) on 16 vCPUs (Intel Xeon).", "r²SCAN DFPT permittivity and Born charges with their ground state (8 atoms, 5×5×5 k-mesh, further k-points of its own for the field's response): 25 s on 16 vCPUs (AMD EPYC).", "r²SCAN DFPT Raman tensors and χ⁽²⁾ with their ground state (8 atoms, 4×4×4 k-mesh, 6×6×6 k-mesh for the density and further k-points of its own for the field's response): 5.0 min on 16 vCPUs (Intel Xeon).", "Together these used 4.1 vCPU-hours."]}}